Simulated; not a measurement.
{"formula": "TaVO5", "space_group": "P4/n", "property": "Seebeck coefficient against doping and temperature", "of": {"carriers": "holes"}, "method": {"name": "Boltzmann equation at a constant relaxation time, on r²SCAN's bands with spin–orbit coupling", "program": "The DFT code and BoltzTraP2 26.3.1", "known_error": "In our only tests with gaps over 1 eV in r²SCAN, on three oxides and TiCoSb, whose gaps reach 2.2 eV, it fell short of all 14 measured coefficients, typically by a third."}, "notes": ["BoltzTraP2 interpolated the bands from 210 k-points that symmetry leaves distinct, and misses further points near the edges by about 1 meV.", "Each mass is that of one parabolic band with as many holes and the same conductivity or Seebeck coefficient.", "The values without an axis are for grains of all orientations side by side.", "While one sign of carrier conducts, the coefficient depends on how the relaxation time changes with energy, and not on its length. The second set of values has scattering in proportion to the density of states, which in doped crystals missed measurements by more, nearly always falling short, and sometimes had the wrong sign.", "Doping only moves the Fermi level in the static crystal's bands, which is crude at 10²¹ per cm³. Phonon drag and polarons are left out, and whether the crystal can be so doped or so heated isn't calculated.", "The remaining notes are on the crystal's structure and ground state.", "In our tests on thirteen oxides of pentavalent V, the gap in r²SCAN was from 13% narrower than the measured one to 30% wider, and more often wider."], "caution": "Some of these results are doubtful; see the notes after them.", "structure": {"origin_choice": 2, "cell": {"a": 6.749, "c": 3.989}, "sites": [["Ta", "2c", 0.25, 0.25, 0.2886], ["V", "2a", 0.25, 0.75, 0], ["O", "2c", 0.25, 0.25, 0.7442], ["O", "8g", 0.0417, 0.719, 0.7636]], "relaxed_in": "r²SCAN", "starting_structure": "a calculated one from the Open Quantum Materials Database"}, "values": {"net_doping_per_cm3": [1e+18, 1e+19, 1e+20, 1e+21], "seebeck_coefficient_microvolt_per_K": {"300 K": [742, 544, 346, 151], "600 K": [805, 606, 408, 211], "900 K": [841, 643, 444, 247]}, "seebeck_coefficient_with_scattering_by_density_of_states_microvolt_per_K": {"300 K": [727, 529, 332, 142], "600 K": [789, 591, 393, 195], "900 K": [821, 623, 424, 226]}, "seebeck_coefficient_by_axis_microvolt_per_K": {"a": {"300 K": [740, 541, 343, 149], "600 K": [803, 605, 406, 210], "900 K": [841, 642, 444, 247]}, "c": {"300 K": [747, 549, 350, 155], "600 K": [808, 610, 411, 213], "900 K": [841, 643, 444, 246]}}, "conductivity_over_relaxation_time_1e18_per_ohm_m_s": {"300 K": [0.014, 0.14, 1.4, 14], "600 K": [0.014, 0.14, 1.4, 13], "900 K": [0.013, 0.13, 1.3, 13]}, "conductivity_over_relaxation_time_by_axis_1e18_per_ohm_m_s": {"a": {"300 K": [0.014, 0.14, 1.4, 14], "600 K": [0.013, 0.13, 1.3, 13], "900 K": [0.012, 0.12, 1.2, 12]}, "c": {"300 K": [0.015, 0.15, 1.5, 15], "600 K": [0.014, 0.14, 1.4, 14], "900 K": [0.014, 0.14, 1.4, 13]}}, "fermi_level_below_the_valence_band_top_eV": {"300 K": [-0.16, -0.1, -0.04, 0.03], "600 K": [-0.37, -0.25, -0.13, 0.0], "900 K": [-0.6, -0.42, -0.24, -0.05]}, "conductivity_mass_in_electron_masses": {"300 K": [2.0, 2.0, 2.0, 2.0], "600 K": [2.1, 2.1, 2.1, 2.1], "900 K": [2.2, 2.2, 2.2, 2.2]}, "seebeck_mass_in_electron_masses": {"300 K": [6.9, 6.9, 6.8, 6.1], "600 K": [5.6, 5.6, 5.5, 5.3], "900 K": [4.9, 4.9, 4.9, 4.7]}, "highest_power_factor_over_relaxation_time_1e10_W_per_m_K2_s": {"300 K": 32, "600 K": 60, "900 K": 76}, "doping_at_that_power_factor_per_cm3": {"300 K": 8e+20, "600 K": 1e+21, "900 K": 1e+21}, "seebeck_coefficient_at_that_power_factor_microvolt_per_K": {"300 K": 166, "600 K": 211, "900 K": 247}, "gap_of_these_bands_eV": 2.3}, "ground_state": {"method": "r²SCAN", "program": "dft", "energy_above_hull_meV_per_atom": 26, "magnetic_order": "none"}, "notes_on_the_results": {"notes": ["The bands have a gap of 2.30 eV, against a gap of 2.30 eV without spin–orbit coupling.", "Within 0.3 eV of their top, the valence bands have maxima at Z (one valley), at R (one valley), at Z (one valley, 0.03 eV lower), at Z (one valley, 0.04 eV lower) and further off at other points. Valleys with a barrier of under 15 meV between them count as one.", "The highest power factor is sought among the dopings of 10¹⁷ to 10²¹ per cm³ that give the coefficient the carriers' own sign, and leave the Fermi level within 0.5 eV of the gap. At 600 and 900 K it is still rising at one of those limits.", "The remaining notes are on the crystal's structure and ground state.", "The crystal lies 26 meV per atom above another structure of this formula, a measured one (COD 1001386) in space group Pnma."]}, "run_times": {"this_property": ["r²SCAN+SOC single point with band energies, 3 runs (14 atoms, 48 k-points): from 11 s (bands at 36 k-points) to 35 s (bands at 144 k-points) on 16 vCPUs (Intel Xeon), summing to 63 s.", "BoltzTraP2, band interpolation and Boltzmann transport (14 atoms, 14 bands, 210 irreducible k-points): 5 s on 4 vCPUs (AMD EPYC).", "BoltzTraP2, band interpolation and search for valleys (14 atoms, 14 bands, 210 irreducible k-points): 3 s on 4 vCPUs (AMD EPYC).", "Together these used 17 vCPU-minutes."]}}